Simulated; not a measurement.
{"property": "XPS core-level shifts at a defect", "host": "silicon", "formula": "Si", "space_group": "Fd-3m", "defect": "Bi on a site of Si next to an interstitial F", "symbol": "Bi_Si–F_i(0)", "charge": 0, "series": ["Core-level shifts of F in silicon", "Core-level shifts of Bi in silicon", "Core-level shifts of the host's atoms around a guest on a site of Si next to an interstitial F in silicon"], "method": "Every value is calculated by DFT, and not measured, in the plane-wave PAW program VASP 6.6.1. The cell has 216 sites, on a lattice from r²SCAN in our DFT code, with one mean-value k-point, a cutoff of 410 eV and the PAW files Bi_d, F and Si_GW. The start is the lowest state of this charge in an earlier search of many sites, shapes and spins, in r²SCAN and HSE06. Its relaxation is in the meta-GGA r²SCAN, as a closed shell. That state's bonds, charges and core levels are used to choose at most three atoms, within 5.5 Å of the defect. On that structure, r²SCAN, the screened hybrid HSE06 and the GGA PBEsol give each one's binding energy as the difference of two total energies (ΔSCF), without and with a whole core hole. Its electron leaves the cell, the valence electrons relax, and the atoms and the other core electrons are held. The hole has no spin, and there is no spin–orbit coupling. Such an energy holds a constant of the PAW file, so only its shift is given, from a reference in the same supercell. Our own code aligns each cell with the perfect one by its far atoms' core levels, and takes out the potential of a charged defect's images, as Kumagai and Oba's point charges (Phys. Rev. B 89, 195205) in the crystal's calculated static permittivity. The warm-ups start from neutral atoms' density, which in a charged cell draws a harmless warning from VASP's mixer (BRMIX).", "definitions": "A positive shift is to a higher binding energy. It's that between two peaks of one sample, with one Fermi level, in the limit of few defects. A defect that moves the Fermi level also moves all the peaks together, which isn't counted. A charged defect's own potential is counted, with no screening by free carriers or by a nearby defect of the other sign. The initial-state part is from the Kohn–Sham core level in the ground state, and the screening part is the rest, which is negative where the electrons screen the hole better than at the reference. The final state is the one that an SCF with a closed shell reached, and there are no satellites, widths or intensities. Few atoms lie beside a dilute defect, so a shift doesn't show that its peak could be seen. A small v is a vacancy.", "lab_check": "This method missed its lab check, whose mark was a mean miss of 25%. On 36 shifts of a host's atom with one or two known bonds changed, r²SCAN's mean miss was 0.63 eV, or 56% of the measured shifts' mean size (59% in HSE06 and 52% in PBEsol). Of the 34 that were measured at 0.3 eV or more, it gave 33 the right sign and 1 almost no shift, but it gave the smaller shift of Si–H in silicon the wrong sign. All are lines of O, C, Si, Ge or As, so no metal's line was checked, and none was measured at a lone defect in a bulk crystal. They are of the same bond at a surface, at an interface or in a film, where its strain, screening and charge differ. Our shift was too large in 13 of the 14 where our defect was charged (mostly O–H), and too small in 15 of the 22 where it was neutral. On 6 shifts between two forms of a guest, mostly in heavily doped or implanted samples, r²SCAN's mean miss was 2.55 eV (89%), with every sign right. Most of that miss is from two shifts in SiO₂ between forms of opposite charge, which it made about 2.5 times too large.", "known_error": "In our tests in r²SCAN, a cell about twice as large moved 35 shifts at 16 charged defects by a mean 0.02 eV (1.5% of their mean size) and at most 0.08, and 12 shifts at 6 neutral ones by a mean 0.04 eV (6%) and at most 0.15, at a deep defect in silicon. A cutoff of 600 eV with harder PAW files for the light elements moved 20 shifts by a mean 0.01 eV (0.7%). Like atoms' core levels in the perfect cells differ by up to 0.04 eV, and mostly by under 0.01, so a shift of under 0.1 eV means little. Searching 61 defects again, with three times the random moves, found a lower state at 7 of their 183 stable charges (4%).", "notes": ["With one k-point, atoms that should be alike beside a deep defect in silicon can differ in their places and shifts, and the most shifted of them is the one given. ", "Bi's PAW file holds its 5s and 5p shells frozen. It wasn't tested, but in our tests on gas molecules such files made W's and Pt's 4f shifts 31 and 4% larger than all-electron ΔSCF's in PySCF.", "In our tests on a few gas molecules, the frozen core of this PAW file for Si made Si 2p shifts about 10% larger than all-electron ΔSCF's in PySCF with bonds to F or Cl, and about 20% with bonds to O."], "lines": [{"line": "F 1s", "atom": "F1", "which": "the defect's own F", "neighbours_in_r²SCAN": "1 Si at 1.73 Å", "against": "the line of F_i(+1) in the same crystal", "shift_eV": {"r²SCAN": -3.29, "HSE06": -3.34, "PBEsol": -3.01}, "agreement_between_methods": "The three methods agree on the sign. They span 0.33 eV, or 10% of their mean size.", "parts_in_r²SCAN_eV": {"initial_state": -2.78, "screening": -0.51}, "alignment_and_images_included_in_r²SCAN_eV": -0.18, "reference_sites_in_r²SCAN": [{"neighbours": "2 Si at 1.75 Å"}]}, {"line": "Bi 4f", "atom": "Bi2", "which": "the defect's own Bi", "neighbours_in_r²SCAN": "4 Si at 2.62 to 2.75 Å", "against": "the line of Bi_Si(+1) in the same crystal", "shift_eV": {"r²SCAN": -0.63, "HSE06": -0.64, "PBEsol": -0.58}, "agreement_between_methods": "The three methods agree on the sign. They span 0.06 eV, or 10% of their mean size.", "parts_in_r²SCAN_eV": {"initial_state": -0.63, "screening": 0.0}, "alignment_and_images_included_in_r²SCAN_eV": -0.2, "reference_sites_in_r²SCAN": [{"neighbours": "4 Si at 2.62 Å"}]}, {"line": "Si 2p", "atom": "Si3", "which": "the Si whose bonds the defect changes most, or one of several such, which is on or near a site of its own, 1.7 Å from the nearest part of the defect", "neighbours_in_r²SCAN": "1 F at 1.73 Å, 3 Si at 2.36 Å and 1 Bi at 2.75 Å", "against": "the line of Si in the perfect crystal", "shift_eV": {"r²SCAN": 0.61, "HSE06": 0.63, "PBEsol": 0.55}, "agreement_between_methods": "The three methods agree on the sign. They span 0.08 eV, or 13% of their mean size.", "parts_in_r²SCAN_eV": {"initial_state": 0.53, "screening": 0.08}, "alignment_and_images_included_in_r²SCAN_eV": 0.06, "reference_sites_in_r²SCAN": [{"neighbours": "4 Si at 2.36 Å"}]}], "structure_in_r²SCAN": {"shape": "One F lies between the sites, with 1 Si at 1.73 Å. One Bi lies on a 4-fold site of Si, with 4 Si at 2.62 to 2.75 Å. Those two atoms are 4.48 Å apart.", "largest_force_eV_per_Å": 0.02, "triplet_above_the_closed_shell_at_this_structure_and_k_point_eV": 1.09, "nearest_and_most_shifted_atoms": {"columns": "atom, x, y and z (Å from the defect's middle), and initial-state shift (eV; Bi 4f, F 1s and Si 2p) from its own site in the perfect crystal, or for one of the defect's own atoms from its reference", "rows": ["F1 -1.294 -1.295 1.295 -2.78", "Bi2 1.294 1.295 -1.295 -0.63", "Si3 -0.296 -0.296 0.296 +0.53", "Si4 0.061 -2.744 2.744 -0.08", "Si5 -2.744 -2.744 -0.061 -0.08", "Si6 -2.744 0.061 2.744 -0.08", "Si7 -0.066 2.882 -2.882 +0.20", "Si8 2.882 2.882 0.066 +0.20", "Si9 2.882 -0.066 -2.882 +0.20", "Si10 1.481 -1.390 1.390 -0.18", "Si11 -1.390 -1.390 -1.481 -0.18", "Si12 -1.390 1.481 1.390 -0.18", "Si13 -1.328 -4.080 1.328 -0.10", "Si14 -1.328 -1.328 4.081 -0.10", "Si15 -4.080 -1.328 1.328 -0.10", "Si16 -1.356 4.164 -1.404 +0.05", "Si17 1.414 -4.086 4.086 -0.19", "Si18 -4.086 -4.086 -1.415 -0.19", "Si19 -4.086 1.415 4.086 -0.19"]}, "references": {"Bi_Si(+1)": "One Bi lies on a 4-fold site of Si, with 4 Si at 2.62 Å.", "F_i(+1)": "One F lies between the sites, with 2 Si at 1.75 Å. Of the host's other atoms, these have drawn apart: Si–Si from 2.36 to 3.50 Å."}, "primitive_cell_Å": ["0.0000 2.7221 -2.7221", "-2.7221 -2.7221 0.0000", "0.0000 2.7221 2.7221"], "supercell_matrix": [[-3, -6, -3], [-3, 0, 3], [-3, 0, -3]], "nearest_image_Å": 16.3}, "run_times": ["r²SCAN relaxation in VASP, with core levels and a triplet's single point, 3 runs (216 to 217 atoms): 1,048 to 4,489 s each on 16 vCPUs (AMD EPYC, Intel Xeon).", "r²SCAN relaxation of the perfect cell in VASP, with core levels and Bader charges (216 atoms): 645 s on 16 vCPUs (AMD EPYC).", "r²SCAN single point in VASP, and its Bader charges in critic2 (216 atoms): 600 s on 16 vCPUs (AMD EPYC).", "r²SCAN single points without a core hole and with each, in VASP, from a semilocal warm-up, 4 runs (216 to 217 atoms): 562 to 6,016 s each on 16 vCPUs (AMD EPYC, Intel Xeon).", "HSE06 single point without a core hole, in VASP, from a semilocal warm-up, 4 runs (216 to 217 atoms): 1,399 to 2,246 s each on 16 vCPUs (AMD EPYC).", "HSE06 single point with a core hole, in VASP, from a semilocal warm-up, 6 runs (216 to 217 atoms): 1,279 to 2,603 s each on 16 vCPUs (AMD EPYC, Intel Xeon).", "PBEsol single points without a core hole and with each, in VASP, from a semilocal warm-up, 4 runs (216 to 217 atoms): 415 to 1,303 s each on 16 vCPUs (AMD EPYC).", "PBEsol single point without a core hole, in VASP, from a semilocal warm-up (216 atoms): 205 s on 16 vCPUs (AMD EPYC)."]}